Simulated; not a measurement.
{"subject": "Diffusion of one Ru adatom on two layers of pseudomorphic Rh on Cu(111)", "series": ["Adatoms on two layers of pseudomorphic Rh on Cu(111), in which the adatom changes", "Ru adatoms on Cu(111), with a pseudomorphic cap beneath them, in which the cap changes"], "method": {"r²SCAN+rVV10": "Plane-wave PAW in the DFT code, with a cutoff of 450 eV (the middle of a smooth one), 3 × 3 k-points centred on Γ, Gaussian smearing of 0.15 eV extrapolated to zero, and a dipole correction. Spin is collinear, with a free moment. Each site and saddle is converged to 0.03 eV/Å on DFT's own forces, and each saddle's DFT curvature along its path is negative or nearly zero, unless a doubt says otherwise. Forces had an SCF tolerance of 1e-6 eV an atom, which is looser than the default. Each energy had the default, and the program's search for lower electronic states. In a magnetic slab that search keeps the order of the slab's moments.", "PBEsol": "Converged in the same way at its own lattice constant (+0.1%), with a cutoff of 420 eV. r²SCAN+rVV10's points didn't give its barriers, so it had a search of its own, from those paths.", "RPBE": "Converged in the same way at its own lattice constant (+3.2%), with a cutoff of 420 eV. r²SCAN+rVV10's points didn't give its barriers, so it had a search of its own, from those paths.", "search": "The learned potential PET-MAD-S v1.6.0, corrected to this case's 332 r²SCAN+rVV10 points, proposed the structures. From 10 unlike places it found 36 sites and traced 141 paths between sites, and 3 exchanges with one surface atom, of which DFT followed the lowest if it came within about 0.6 eV of the hops. Every energy here is DFT's, but which sites a saddle joins, and the stability of each point in other directions, rest on that corrected potential. An exchange that DFT didn't follow can still end far below the adatom's lowest site.", "left_out": "The energies have no zero-point or thermal part, and no spin–orbit coupling. The cell is neutral, and the surface has no defects but those named."}, "known_errors": ["No measurement on a strained, capped, alloyed or partly covered metal was compared. Against 87 measured barriers on flat faces, mostly of metals, r²SCAN+rVV10's median error is 26% (0.08 eV), more often too high than too low, which misses our mark of 20%. Between cases that share an adatom or a substrate and differ by over 0.1 eV, it has the right order in 169 of 186 pairs, with a mean error of 47% of the mean difference. The measurements have errors too, and those of different laboratories sometimes differ severalfold. On the 67 that all three have, the median errors are 25% in r²SCAN+rVV10, 26% in PBEsol and 19% in RPBE.", "Against 26 measured adsorption energies of metal atoms, nearly all on metals, r²SCAN+rVV10's median error is 26% (0.53 eV; always guessing the measured median gives 15%), and it binds too strongly in 21. That misses our mark of 10%.", "A harder search from other starts, begun on another potential, was made for 24 random cases of this sort. It changed none of 31 barriers by over 0.03 eV, and 2 more had a value in only one of the searches. Rearranged structures are only met by chance, and it met one over 0.1 eV below the usual search's lowest in 1 of those cases. In one its lowest site was 1.6 eV (20%) higher.", "In 15 random cases on flat metals, two more layers with a finer k-mesh and more vacuum changed barriers by a mean of 0.01 eV (2% of their mean size) and at most 0.03 eV, and adsorption energies by a mean of 0.04 eV (1% or less of their mean size) and at most 0.14 eV. In 1 case the larger cell gave no barrier. In one more the two cells' lowest sites were unlike structures, 2.8 eV apart.", "In 11 random cases on flat metals, a wider cell changed barriers by a mean of 0.01 eV (3% of their mean size) and at most 0.07 eV, and adsorption energies by a mean of 0.04 eV (1% of their mean size) and at most 0.11 eV. In one more the two cells' lowest sites were unlike structures, 1.1 eV apart."], "meanings": "An adsorption energy is from the clean slab and the free atom, and is negative where the atom binds. A barrier for hopping is the highest saddle on the lowest route that was found from the adatom's lowest site to a copy of it, less that site's energy. A structure counts as rearranged, and not as a site, if an atom of the slab has left its place, or if the adatom lies over 2 Å below where it would touch the slab from above (by covalent radii). In an exchange the adatom takes a surface atom's place, and that atom becomes the adatom. Its barrier also counts from the lowest site.", "doubts": ["Some of these results are doubtful; see the notes after them."], "energies_eV": {"barrier for hopping, in the easiest direction": {"r²SCAN+rVV10": 0.285, "RPBE": 0.112}, "barrier for hopping, in any other direction": {"RPBE": 0.112}, "barrier for exchange with a surface atom": {"PBEsol": 0.73}, "adsorption energy": {"PBEsol": -6.239, "RPBE": -3.926}}, "not_found": ["The barrier for hopping in the easiest direction isn't given in PBEsol, as PBEsol's lowest route is at its top mostly a shift of the whole reconstructed layer, and not a move of the adatom. That route's top lies 0.32 eV above the site.", "The barrier for hopping in any other direction isn't given in r²SCAN+rVV10, as r²SCAN+rVV10's lowest route is at its top mostly a shift of the whole reconstructed layer, and not a move of the adatom. That route's top lies 0.39 eV above the site.", "The barrier for hopping in any other direction isn't given in PBEsol, as PBEsol's lowest route is at its top mostly a shift of the whole reconstructed layer, and not a move of the adatom. That route's top lies 0.32 eV above the site.", "The barrier for exchange with a surface atom isn't given in RPBE, as RPBE's lowest route slides a whole endless row of the surface, which only so small a cell allows. That route's top lies 0.66 eV above the site.", "The adsorption energy isn't given in r²SCAN+rVV10, as the adatom seems to set off a change of the whole top layer, which the clean slab lacks."], "agreement_between_methods": ["The barrier for hopping spans 0.173 eV among these 2 methods, or 87% of their mean size.", "The adsorption energy spans 2.313 eV among these 2 methods, or 46% of their mean size.", "They agree on the sign of each energy that more than one of them gives."], "rates_per_second": {"about": "At 25, 100, 250 and 400 °C, for crossing one copy of that saddle from the site that its barrier counts from, by transition-state theory with no tunnelling or recrossing. The prefactors haven't been checked against measurements, and an error of 0.1 eV in a barrier changes a rate 49-fold at 25 °C and 5.6-fold at 400 °C.", "hopping, in the easiest direction": {"prefactor": "6.2e12, 7.8e12, 1.1e13, 1.4e13 (assumed to be kT/h, so these rates may be tenfold off or more)", "note": "The barrier is under 3 kT from 250 °C in RPBE. The motion is then no longer by separate hops, and the rate is only a scale.", "r²SCAN+rVV10": "9.5e7, 1.1e9, 2.0e10, 1.0e11", "RPBE": "7.9e10, 2.4e11, 9.1e11, 2.0e12", "fastest_over_slowest": "8.4e2, 2.2e2, 46, 20"}, "hopping, in any other direction": {"prefactor": "6.2e12, 7.8e12, 1.1e13, 1.4e13 (assumed to be kT/h, so these rates may be tenfold off or more)", "note": "The barrier is under 3 kT from 250 °C in RPBE. The motion is then no longer by separate hops, and the rate is only a scale.", "RPBE": "7.9e10, 2.4e11, 9.1e11, 2.0e12"}, "exchange with a surface atom": {"prefactor": "6.2e12, 7.8e12, 1.1e13, 1.4e13 (assumed to be kT/h, so these rates may be tenfold off or more)", "PBEsol": "2.8e0, 1.1e3, 1.0e6, 4.8e7"}}, "routes_in_r²SCAN+rVV10": {"barrier for hopping, in the easiest direction": "On the corrected potential the route has 8 moves, of 0.1, 0.1, 0.1, 0.1, 1.1, 0.3, 0.3 and 1.1 Å, and advances by (1.3, -2.2) Å. A move of under 0.3 Å is the surface's own rearrangement, such as a dimer's flip."}, "sites_and_saddles_in_r²SCAN+rVV10": {"lowest site": {"nearest_neighbours_A": "1 Rh at 2.46, 1 Rh at 2.48, 1 Rh at 2.57, 1 Rh at 2.59, 1 Rh at 2.64, 1 Rh at 2.67, 1 Rh at 2.82, 1 Rh at 2.89", "height_over_the_clean_slab's_outermost_atom_A": 1.04, "most_displaced_atom_of_the_slab": "Rh, by 1.29 Å, with its neighbours 1 Rh at 2.50, 1 Rh at 2.53, 1 Ru at 2.64, 2 Rh at 2.66, 1 Rh at 2.78, 1 Rh at 2.79 Å", "adatom's_Bader_charge_e": 0.2, "adatom's_Hirshfeld_moment_muB": -1.48, "cell's_moment_muB": 2.72, "atoms_around_the_adatom_A": "Ru 0.00 0.00 0.00; Rh 1.39 0.90 -1.82; Rh -2.45 0.13 -0.39; Rh -1.13 -2.17 -0.79; Rh 1.38 -1.72 -1.36; Rh 2.64 0.06 0.18; Rh -1.00 2.07 -1.35; Rh -1.00 -0.38 -2.61; Rh 1.38 2.53 -0.02; Rh 1.32 -0.57 -3.86; Rh 0.07 1.69 -3.83"}, "saddle of the hop in the easiest direction": {"energy_over_the_lowest_site_eV": 0.285, "nearest_neighbours_A": "1 Rh at 2.42, 1 Rh at 2.56, 2 Rh at 2.63", "height_over_the_clean_slab's_outermost_atom_A": 1.52, "most_displaced_atom_of_the_slab": "Rh, by 0.77 Å", "adatom's_Bader_charge_e": 0.28, "adatom's_Hirshfeld_moment_muB": 2.38, "cell's_moment_muB": 1.5, "adatom's_rough_share_of_the_motion_along_the_path": 0.29, "atoms_around_the_adatom_A": "Ru 0.00 0.00 0.00; Rh 0.96 -0.37 -2.19; Rh -1.81 -0.46 -1.76; Rh 1.89 1.65 -0.79; Rh -0.47 1.74 -1.91; Rh -0.43 -2.56 -1.55; Rh 3.16 -0.53 -0.90; Rh 2.08 -2.62 -1.99; Rh -3.06 1.73 -1.79; Rh 0.64 3.85 -0.86"}, "saddle of the hop in another direction, whose barrier isn't given": {"energy_over_the_lowest_site_eV": 0.394, "nearest_neighbours_A": "1 Rh at 2.42, 1 Rh at 2.59, 1 Rh at 2.61, 1 Rh at 2.69, 1 Rh at 2.73", "height_over_the_clean_slab's_outermost_atom_A": 1.57, "most_displaced_atom_of_the_slab": "Rh, by 1.27 Å, with its neighbours 1 Rh at 2.60, 2 Rh at 2.61, 2 Rh at 2.62, 1 Rh at 2.65, 1 Rh at 2.68, 1 Rh at 2.70, 1 Rh at 2.71, 1 Cu at 2.76, 1 Rh at 2.91, 1 Rh at 2.93 Å", "adatom's_Bader_charge_e": 0.26, "adatom's_Hirshfeld_moment_muB": 2.35, "cell's_moment_muB": 5.74, "adatom's_rough_share_of_the_motion_along_the_path": 0.01, "atoms_around_the_adatom_A": "Ru 0.00 0.00 0.00; Rh -0.05 1.03 -2.19; Rh 1.32 -1.16 -1.90; Rh -1.35 -1.14 -1.92; Rh -2.35 1.00 -0.84; Rh 2.32 1.05 -0.98; Rh -1.26 3.16 -1.62; Rh -0.01 -3.38 -1.88; Rh 1.20 3.18 -2.02; Rh 3.72 -1.22 -0.94; Rh -3.74 -1.23 -0.89"}, "other site 1": {"energy_over_the_lowest_site_eV": 0.007, "nearest_neighbours_A": "1 Rh at 2.47, 1 Rh at 2.49, 1 Rh at 2.59, 1 Rh at 2.60, 2 Rh at 2.65, 1 Rh at 2.73, 1 Rh at 2.78", "height_over_the_clean_slab's_outermost_atom_A": 1.04, "most_displaced_atom_of_the_slab": "Rh, by 1.32 Å, with its neighbours 1 Rh at 2.48, 1 Rh at 2.53, 1 Ru at 2.65, 1 Rh at 2.66, 1 Rh at 2.67, 1 Rh at 2.82, 1 Rh at 2.86 Å", "adatom's_Bader_charge_e": 0.17, "adatom's_Hirshfeld_moment_muB": -1.39, "cell's_moment_muB": 1.93, "atoms_around_the_adatom_A": "Ru 0.00 0.00 0.00; Rh 1.46 0.83 -1.81; Rh -2.46 0.10 -0.38; Rh -1.15 -2.22 -0.65; Rh 1.32 -1.79 -1.34; Rh 2.64 -0.04 0.19; Rh -0.97 2.03 -1.40; Rh -0.93 -0.44 -2.53; Rh 1.28 2.47 -0.01; Rh 1.38 -0.62 -3.85; Rh 0.12 1.62 -3.82"}, "other site 2": {"energy_over_the_lowest_site_eV": 0.021, "nearest_neighbours_A": "1 Rh at 2.48, 2 Rh at 2.51, 2 Rh at 2.62, 2 Rh at 2.64, 1 Rh at 2.69", "height_over_the_clean_slab's_outermost_atom_A": 1.0, "most_displaced_atom_of_the_slab": "Rh, by 1.30 Å, with its neighbours 1 Rh at 2.48, 1 Rh at 2.53, 1 Rh at 2.62, 1 Ru at 2.64, 1 Rh at 2.72, 1 Rh at 2.75, 1 Rh at 2.93 Å", "adatom's_Bader_charge_e": 0.16, "adatom's_Hirshfeld_moment_muB": -1.14, "cell's_moment_muB": 2.08, "atoms_around_the_adatom_A": "Ru 0.00 0.00 0.00; Rh 1.49 0.87 -1.78; Rh -2.47 0.13 -0.40; Rh -1.13 -2.21 -0.40; Rh 1.28 -1.84 -1.36; Rh -0.96 2.03 -1.36; Rh 1.25 2.31 0.21; Rh 2.63 -0.07 0.21; Rh -0.92 -0.53 -2.47; Rh 1.38 -0.67 -3.79; Rh 0.11 1.54 -3.79"}, "other site 3": {"energy_over_the_lowest_site_eV": 0.017, "nearest_neighbours_A": "3 Rh at 2.49, 3 Rh at 2.88", "height_over_the_clean_slab's_outermost_atom_A": 1.6, "most_displaced_atom_of_the_slab": "Rh, by 1.22 Å, with its neighbours 2 Rh at 2.60, 1 Rh at 2.62, 2 Rh at 2.63, 2 Rh at 2.65, 2 Rh at 2.70, 1 Cu at 2.76, 2 Rh at 2.95 Å", "adatom's_Bader_charge_e": 0.21, "adatom's_Hirshfeld_moment_muB": -2.1, "cell's_moment_muB": 1.99, "atoms_around_the_adatom_A": "Ru 0.00 0.00 0.00; Rh 0.00 -1.47 -2.02; Rh -1.27 0.73 -2.02; Rh 1.27 0.73 -2.02; Rh 2.35 -1.36 -0.96; Rh -2.35 -1.36 -0.96; Rh 0.00 2.72 -0.96"}}, "in_the_other_searches": {"PBEsol": {"lowest site": {"nearest_neighbours_A": "1 Rh at 2.45, 2 Rh at 2.46, 1 Rh at 2.86, 2 Rh at 2.87", "size_of_the_adatom's_moment_muB": 0.0}, "saddle of the easiest hop": {"nearest_neighbours_A": "1 Rh at 2.38, 1 Rh at 2.50, 1 Rh at 2.60, 1 Rh at 2.67, 1 Rh at 2.71", "size_of_the_adatom's_moment_muB": 1.03}}, "RPBE": {"lowest site": {"place": "0.3 Å from an hcp hollow (above an atom of the second layer)", "nearest_neighbours_A": "3 Rh at 2.46", "size_of_the_adatom's_moment_muB": 1.93}, "saddle of the easiest hop": {"place": "0.3 Å from a bridge", "nearest_neighbours_A": "1 Rh at 2.42, 1 Rh at 2.43, 1 Rh at 2.73", "size_of_the_adatom's_moment_muB": 2.13}}}, "clean_surface": {"work_function_eV": {"r²SCAN+rVV10": 5.29, "PBEsol": 5.4, "RPBE": 5.06}, "top_layer's_d_band_centre_from_the_Fermi_level_eV": {"r²SCAN+rVV10": {"Rh": -2.21}}, "largest_Hirshfeld_moment_of_an_atom_muB": {"r²SCAN+rVV10": 0.21, "PBEsol": 0.0, "RPBE": 0.0}}, "free_atom": {"moment_muB": {"r²SCAN+rVV10": 4.0, "PBEsol": 4.0, "RPBE": 4.0}}, "notes_on_the_results": {"doubts": ["r²SCAN+rVV10 converged on a lower minimum than the one given, which the search's last paths don't include, so it may have missed a lower site.", "PBEsol converged on a lower minimum than the one given, which the search's last paths don't include, so it may have missed a lower site.", "The search met a structure in which the atom has gone beneath the surface, or displaced or reacted with its atoms, and which is 0.04 eV lower in PBEsol. So any barriers are those of a metastable adatom, and the barrier to that structure, which wasn't calculated, may be lower.", "The separate search in RPBE gave a lower barrier for hopping in the easiest direction. Its saddle isn't quite r²SCAN+rVV10's, so the difference may be a missed path's, and not the functional's.", "At the lowest site one of the slab's atoms has moved by 1.3 Å, so the adatom is partly embedded or the surface has buckled under it.", "At the lowest site an atom far from the adatom has moved by 0.6 Å, so its energy probably depends on the cell's size.", "At the saddle of the hop in the easiest direction an atom far from the adatom has moved by 0.7 Å, so its energy probably depends on the cell's size.", "At the other site 1 an atom far from the adatom has moved by 0.7 Å, so its energy probably depends on the cell's size.", "At the other site 2 an atom far from the adatom has moved by 1.0 Å, so its energy probably depends on the cell's size.", "The methods give the adatom unlike spins at its lowest site, with 1.5 μB in r²SCAN+rVV10, 0.0 μB in PBEsol and 1.9 μB in RPBE.", "The clean slab is magnetic in r²SCAN+rVV10 (up to 0.21 μB on an atom), but not in PBEsol and RPBE. That magnetism may be an error of the functional, which its values then carry."]}, "run_times": ["r²SCAN+rVV10 relaxation of a bulk metal in the DFT code (1 atoms): 8 s on 8 vCPUs (AMD EPYC).", "r²SCAN+rVV10 relaxation of a clean slab (80 atoms): 846 s on 16 vCPUs (AMD EPYC).", "search for sites and paths on the learned potential PET-MAD-S v1.6.0 (81 atoms): 2,650 s on 8 vCPUs (Intel Xeon).", "r²SCAN+rVV10 single points that steer the search in the DFT code, 59 runs (81 atoms): 340 to 1,657 s each on 16 vCPUs (AMD EPYC, AMD EPYC 9755, Intel Xeon, Intel Xeon 6975P-C).", "search for sites and paths on the learned potential PET-MAD-S v1.6.0, corrected to the DFT points so far, 20 runs (81 atoms): 510 to 10,217 s each on 16 vCPUs (AMD EPYC, Intel Xeon).", "r²SCAN+rVV10 points that settle a minimum, and its search for lower states, in the DFT code, 12 runs (81 atoms): 1,113 to 3,597 s each on 16 vCPUs (AMD EPYC, Intel Xeon, Intel Xeon 6975P-C).", "r²SCAN+rVV10 points that settle a saddle, and its search for lower states, in the DFT code, 24 runs (81 atoms): 954 to 6,692 s each on 16 vCPUs (AMD EPYC, AMD EPYC 9755, Intel Xeon, Intel Xeon 6975P-C).", "r²SCAN+rVV10 single points that steer the search in the DFT code (81 atoms): 28 s on one H100.", "r²SCAN+rVV10 points that settle a saddle, and its search for lower states, in the DFT code, 6 runs (81 atoms): 68 to 119 s each on one H100.", "r²SCAN+rVV10 points that settle a minimum, and its search for lower states, in the DFT code, 8 runs (81 atoms): 50 to 118 s each on one H100.", "r²SCAN+rVV10 single point of a clean slab, with the search for lower states, in the DFT code (80 atoms): 1,785 s on 16 vCPUs (AMD EPYC).", "r²SCAN+rVV10 states of a free atom in the DFT code (1 atoms): 40 s on 8 vCPUs (AMD EPYC).", "PBEsol relaxation of a bulk metal in the DFT code (1 atoms): 7 s on 8 vCPUs (AMD EPYC).", "PBEsol relaxation of a clean slab, 2 runs (80 atoms): 59 to 263 s each on 16 vCPUs (AMD EPYC).", "PBEsol single point of a clean slab, with the search for lower states, in the DFT code (80 atoms): 543 s on 16 vCPUs (Intel Xeon).", "PBEsol states of a free atom in the DFT code (1 atoms): 14 s on 8 vCPUs (AMD EPYC).", "PBEsol points that settle a saddle, and its search for lower states, in the DFT code, 19 runs (81 atoms): 46 to 147 s each on one H100.", "PBEsol points that settle a minimum, and its search for lower states, in the DFT code, 13 runs (81 atoms): 36 to 93 s each on one H100.", "PBEsol single points that steer the search in the DFT code, 27 runs (81 atoms): 15 to 28 s each on one H100.", "search for sites and paths on the learned potential PET-MAD-S v1.6.0, corrected to the DFT points so far, 8 runs (81 atoms): 601 to 5,937 s each on 8 vCPUs (AMD EPYC, Intel Xeon).", "RPBE relaxation of a bulk metal in the DFT code (1 atoms): 6 s on 8 vCPUs (AMD EPYC).", "RPBE relaxation of a clean slab, 2 runs (80 atoms): 54 to 247 s each on 16 vCPUs (AMD EPYC).", "RPBE single point of a clean slab, with the search for lower states, in the DFT code (80 atoms): 474 s on 16 vCPUs (Intel Xeon).", "RPBE states of a free atom in the DFT code (1 atoms): 16 s on 8 vCPUs (AMD EPYC).", "RPBE points that settle a saddle, and its search for lower states, in the DFT code, 9 runs (81 atoms): 48 to 100 s each on one H100.", "RPBE points that settle a minimum, and its search for lower states, in the DFT code, 10 runs (81 atoms): 35 to 126 s each on one H100.", "search for sites and paths on the learned potential PET-OMat-S v1.0.0, corrected to the DFT points so far, 2 runs (81 atoms): 571 to 1,014 s each on 16 vCPUs (AMD EPYC).", "RPBE single points that steer the search in the DFT code, 8 runs (81 atoms): 16 to 19 s each on one H100.", "search for sites and paths on the learned potential PET-OMat-S v1.0.0, corrected to the DFT points so far, 7 runs (81 atoms): 202 to 1,271 s each on 8 vCPUs (AMD EPYC, Intel Xeon).", "r²SCAN+rVV10 relaxation of a clean slab (80 atoms): 23 s on one H100.", "r²SCAN+rVV10 single point of a clean slab, with the search for lower states, in the DFT code (80 atoms): 64 s on one H100.", "PBEsol relaxation of a clean slab (80 atoms): 19 s on one H100.", "PBEsol single point of a clean slab, with the search for lower states, in the DFT code (80 atoms): 29 s on one H100.", "RPBE relaxation of a clean slab (80 atoms): 13 s on one H100.", "RPBE single point of a clean slab, with the search for lower states, in the DFT code (80 atoms): 22 s on one H100."]}